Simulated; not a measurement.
{"material": "amorphous Ti₇₀Si₃₀ oxide", "family": "optical oxide films and glasses", "design": {"base": "Ti", "second": "Si", "second_percent": 30, "third": null, "third_percent": 0, "fourth": null, "fourth_percent": 0}, "nominal_atomic_percent": {"O": 66.67, "Si": 10.0, "Ti": 23.33}, "method": "One cell of this glass, which learned potentials quenched from the melt and DFT then relaxed. One cell's values scatter about the glass's. Springs kept the hot anions from pairing. So fast a quench leaves more disorder than a real glass has, and the composition may really crystallise or unmix. VASP then calculated the cells in r²SCAN+rVV10 at one k-point, without spin. A cell counts as relaxed if no force is over 0.15 eV/Å. A learned potential proposes how the ions follow a strain or a field, and directions in which it slides are pinned. That can leave one cell's modulus a fifth too high. The moduli are Voigt's averages, an upper bound. Neighbours are counted within 1.32 times the cation's usual distance to its three nearest anions, and their means are over the cations. The mean bond length averages each kind of bond's median. The formation energy is from the elements' crystals and molecules, whose runs had their own cutoff and k-meshes, with no correction. The electrons' responses are plain r²SCAN's. The spectrum is of independent electrons on a finer mesh, with the empty bands raised by HSE06's shift. Tauc's line is fitted where α is 30,000 to 200,000 per cm, and no gap is given where it ends well below the cells' lowest transitions. The index is at 633 nm, from ε∞ in a finite field, with that spectrum's dispersion.", "check_against_measurements": {"summary": "Against measurements on dense films and bulk glasses of oxides and oxynitrides, this method's mean error, and its root-mean-square error in a change, were: density 1% low and 5% (45 cases); Young's modulus 18% low and 21% (29 cases); index 1% high and 3% (34 cases); dielectric constant κ 3% low and 37% (76 cases); Tauc gap 13% low and 23% (31 cases, and 1 with no value). Over amorphous materials of all sorts, they were 1% high and 2% for 50 bond lengths, and 1% high and 13% for 53 coordination numbers. No formation energy or thermal conductivity was compared.", "properties": {"density": {"bar": "met", "least_change_taken_as_resolved": "12%"}, "Young's modulus": {"bar": "missed, with an error in a change of 21% (23% among films), against a bar of 11% and 64% for predicting no change", "least_change_taken_as_resolved": "26%"}, "refractive index": {"bar": "missed, with an error in a change of 4.1% among films, against a bar of 3.5% and 19% for predicting no change", "least_change_taken_as_resolved": "7%"}, "dielectric constant κ": {"bar": "missed, with an error in a change of 37% (45% among films), against a bar of 15% and 90% for predicting no change", "least_change_taken_as_resolved": "57%"}, "Tauc gap": {"bar": "missed, with an error in a change of 23%, against a bar of 9% and 39% for predicting no change", "least_change_taken_as_resolved": "26%"}, "mean bond length": {"bar": "missed, with an error in a change of 2.7% among films, against a bar of 2% and 22% for predicting no change", "least_change_taken_as_resolved": "4%"}, "mean coordination number": {"bar": "missed, with an error in a change of 13% (15% among films), against a bar of 10% and 69% for predicting no change", "least_change_taken_as_resolved": "17%"}}}, "atoms_in_the_cell": {"O": 66, "Si": 10, "Ti": 23}, "density_g_per_cm3": 3.374, "youngs_modulus_gpa": 104.759, "mean_coordination": 4.939, "mean_bond_length_angstrom": 1.847, "formation_energy_ev_per_atom": -3.158, "static_dielectric_constant": 16.193, "refractive_index": 2.093, "tauc_gap_ev": 4.261, "bulk_modulus_gpa": 78.093, "shear_modulus_gpa": 41.036, "electronic_dielectric_constant": 4.171, "hse06_gap_between_levels_at_gamma_ev": 4.354, "failures": [], "structure_from_the_learned_potential": {"cubic_cell_side_angstrom": 10.612, "positions_angstrom": {"O": [[2.354, 0.223, 5.65], [4.874, 0.878, 2.772], [10.191, 5.895, 2.431], [8.039, 5.524, 6.944], [0.026, 10.562, 6.651], [5.458, 6.403, 0.549], [3.787, 7.123, 7.572], [4.953, 6.498, 3.272], [3.748, 10.564, 0.331], [4.718, 1.567, 8.72], [3.326, 4.993, 5.225], [7.141, 4.934, 2.788], [0.263, 2.027, 4.584], [7.324, 2.222, 2.414], [8.584, 3.741, 4.785], [1.483, 8.789, 9.038], [2.083, 1.101, 9.418], [3.552, 7.959, 1.607], [9.579, 3.453, 2.321], [2.115, 4.181, 8.75], [9.623, 8.426, 2.705], [3.418, 2.669, 6.633], [0.203, 6.406, 5.05], [2.931, 6.481, 10.064], [7.423, 0.179, 6.97], [9.195, 8.792, 8.672], [7.554, 8.004, 0.826], [1.346, 4.099, 3.142], [1.145, 2.287, 7.575], [0.815, 4.501, 0.564], [1.974, 0.08, 3.029], [6.095, 3.936, 0.697], [6.559, 7.871, 6.696], [7.289, 2.713, 8.548], [7.02, 10.306, 1.88], [1.066, 4.095, 5.895], [5.966, 4.875, 5.609], [5.876, 1.445, 0.338], [6.189, 2.54, 6.161], [0.715, 6.145, 7.88], [2.008, 1.935, 1.258], [10.14, 0.908, 2.617], [4.935, 3.615, 3.478], [9.349, 0.997, 8.755], [3.969, 8.958, 3.984], [5.312, 0.331, 5.28], [9.279, 9.894, 0.552], [2.94, 2.181, 4.214], [7.925, 1.097, 4.708], [10.469, 7.433, 0.169], [0.384, 9.328, 4.406], [3.773, 3.296, 10.11], [9.65, 3.674, 8.336], [1.123, 10.071, 0.693], [9.129, 8.414, 6.25], [4.832, 9.79, 7.913], [6.904, 7.062, 9.017], [5.528, 4.408, 8.377], [8.13, 5.694, 0.472], [8.669, 2.813, 0.025], [2.349, 6.865, 3.627], [6.859, 9.977, 9.849], [3.502, 4.909, 1.503], [4.727, 8.423, 9.886], [8.167, 6.859, 4.35], [1.656, 8.375, 6.429]], "Si": [[6.681, 1.021, 5.798], [0.201, 4.46, 2.044], [3.731, 7.57, 3.185], [2.276, 0.606, 0.328], [1.151, 9.756, 5.797], [6.954, 6.711, 10.581], [4.077, 7.327, 0.244], [6.211, 1.104, 1.912], [8.833, 2.493, 9.069], [7.691, 9.66, 0.571]], "Ti": [[2.925, 2.435, 8.507], [8.054, 7.306, 7.377], [9.074, 2.219, 3.887], [0.237, 9.966, 2.476], [1.679, 5.404, 4.509], [5.563, 2.932, 9.732], [7.505, 5.216, 4.554], [9.075, 10.269, 7.511], [4.474, 3.647, 5.235], [6.791, 4.079, 7.232], [1.684, 2.157, 5.907], [9.757, 7.747, 4.638], [10.575, 9.037, 9.976], [2.552, 4.709, 10.599], [5.227, 8.068, 8.004], [2.004, 7.44, 7.941], [9.307, 7.097, 1.459], [1.562, 1.871, 3.048], [5.054, 10.497, 9.636], [3.896, 0.154, 4.164], [5.158, 4.939, 2.29], [7.824, 3.722, 1.341], [0.611, 4.317, 7.661]]}}, "structure_relaxed_by_dft": {"cubic_cell_side_angstrom": 10.626, "positions_angstrom": {"O": [[2.349, 0.237, 5.648], [4.88, 0.873, 2.775], [10.215, 5.9, 2.433], [8.039, 5.524, 6.961], [0.016, 10.58, 6.658], [5.471, 6.403, 0.548], [3.803, 7.142, 7.571], [4.942, 6.508, 3.266], [3.745, 10.581, 0.323], [4.729, 1.575, 8.741], [3.329, 4.994, 5.212], [7.147, 4.944, 2.786], [0.266, 2.043, 4.571], [7.34, 2.222, 2.429], [8.591, 3.745, 4.783], [1.514, 8.792, 9.069], [2.076, 1.105, 9.42], [3.554, 7.962, 1.591], [9.599, 3.457, 2.323], [2.124, 4.182, 8.748], [9.64, 8.429, 2.716], [3.419, 2.69, 6.642], [0.2, 6.417, 5.07], [2.951, 6.476, 10.06], [7.419, 0.168, 6.992], [9.229, 8.803, 8.694], [7.562, 8.008, 0.839], [1.35, 4.106, 3.153], [1.14, 2.28, 7.569], [0.828, 4.5, 0.565], [1.976, 0.089, 3.033], [6.111, 3.932, 0.696], [6.574, 7.88, 6.702], [7.298, 2.726, 8.559], [7.033, 10.315, 1.886], [1.074, 4.111, 5.909], [5.971, 4.874, 5.615], [5.885, 1.442, 0.342], [6.194, 2.546, 6.177], [0.716, 6.165, 7.896], [1.996, 1.941, 1.256], [10.116, 0.885, 2.626], [4.959, 3.611, 3.475], [9.352, 0.999, 8.769], [3.952, 8.976, 3.975], [5.306, 0.34, 5.297], [9.298, 9.882, 0.556], [2.965, 2.184, 4.216], [7.929, 1.108, 4.735], [10.498, 7.429, 0.174], [0.383, 9.339, 4.416], [3.776, 3.292, 10.118], [9.675, 3.675, 8.352], [1.117, 10.097, 0.693], [9.139, 8.416, 6.27], [4.834, 9.817, 7.923], [6.932, 7.07, 9.032], [5.525, 4.418, 8.408], [8.145, 5.696, 0.482], [8.675, 2.825, 0.028], [2.327, 6.881, 3.607], [6.872, 9.985, 9.865], [3.511, 4.906, 1.496], [4.745, 8.432, 9.893], [8.186, 6.856, 4.349], [1.659, 8.4, 6.449]], "Si": [[6.679, 1.02, 5.822], [0.212, 4.463, 2.046], [3.72, 7.585, 3.175], [2.271, 0.613, 0.323], [1.15, 9.78, 5.804], [6.972, 6.716, 10.6], [4.093, 7.33, 0.232], [6.221, 1.103, 1.919], [8.841, 2.5, 9.083], [7.703, 9.661, 0.577]], "Ti": [[2.935, 2.431, 8.514], [8.065, 7.31, 7.391], [9.075, 2.215, 3.885], [0.232, 9.975, 2.482], [1.677, 5.425, 4.514], [5.574, 2.946, 9.752], [7.51, 5.214, 4.558], [9.083, 10.279, 7.529], [4.478, 3.645, 5.23], [6.788, 4.096, 7.249], [1.678, 2.183, 5.909], [9.763, 7.759, 4.651], [10.603, 9.041, 9.992], [2.561, 4.71, 10.601], [5.233, 8.098, 8.001], [2.013, 7.457, 7.948], [9.333, 7.11, 1.466], [1.584, 1.877, 3.053], [5.065, 10.514, 9.66], [3.896, 0.161, 4.17], [5.165, 4.945, 2.293], [7.844, 3.731, 1.357], [0.613, 4.341, 7.675]]}}, "run_times": ["melt and quench on the learned potential PET-MAD-S 1.6 (with VASP's single points, to correct its pressure), 6 runs (99 to 102 atoms): 4,662 to 12,256 s each on 4 vCPUs (AMD EPYC, Intel Xeon).", "r²SCAN+rVV10 relaxation in VASP, 6 runs (99 to 102 atoms): 887 to 6,123 s each on 16 vCPUs (AMD EPYC, Intel Xeon).", "r²SCAN response to a field in VASP, 3 runs (99 to 102 atoms): 1,934 to 2,426 s each on 16 vCPUs (AMD EPYC).", "r²SCAN+rVV10 force constants in VASP, 3 runs (99 to 102 atoms): 793 to 895 s each on 16 vCPUs (AMD EPYC).", "r²SCAN+rVV10 elastic constants in VASP, 5 runs (99 to 102 atoms): 1,428 to 3,870 s each on 16 vCPUs (AMD EPYC).", "HSE06 levels in VASP, 3 runs (99 to 102 atoms): 264 to 302 s each on 16 vCPUs (AMD EPYC).", "r²SCAN optical spectrum in VASP, 3 runs (99 to 102 atoms): 845 to 1,176 s each on 16 vCPUs (AMD EPYC)."]}